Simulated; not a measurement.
{"formula": "MgH2", "space_group": "P4_2/mnm", "property": "relaxed structure and ground state", "method": {"name": "r²SCAN+rVV10", "program": "dft", "in_general": "The crystal is relaxed with density functional theory in a plane-wave PAW code, using r²SCAN+rVV10, with spin. That is r²SCAN, a meta-GGA functional, with the nonlocal rVV10 term for dispersion forces. DFT starts from a learned potential's guess (PET-MAD or PET-OMat) where that lies near the starting structure, and from the starting structure too where the guess goes far. A few collinear magnetic orders are tried wherever a moment survives, and the relaxation keeps the starting symmetry unless such an order lowers it. All this is at 0 K, for perfectly ordered crystals, without zero-point energy, spin–orbit coupling or a Hubbard U."}, "values": {"volume_Å3_per_atom": 9.99, "density_g_per_cm3": 1.46, "formation_energy_eV_per_atom": -0.277, "cohesive_energy_eV_per_atom": 2.44, "band_gap_eV": 4.34, "least_direct_gap_eV": 5.24, "magnetic_order": "none"}, "structure": {"cell": {"a": 4.473, "c": 2.995}, "sites": [["Mg", "2a", 0, 0, 0], ["H", "4f", 0.3046, 0.3046, 0]], "relaxed_in": "r²SCAN+rVV10", "starting_structure": "a measured one from the Crystallography Open Database", "before_relaxation": {"space_group": "P4_2/mnm", "cell": {"a": 4.517, "c": 3.021}, "sites": [["Mg", "2a", 0, 0, 0], ["H", "4f", 0.306, 0.306, 0]]}}, "measured": ["Measured at an unlisted temperature: a = 4.517 Å and c = 3.021 Å (Ellinger et al., Journal of the American Chemical Society 77, 2647, 1955; COD 4124639). The relaxed volume is 2.8% smaller. In the measured cell, the relaxed fractional coordinates put every atom within 0.01 Å of its measured place."], "notes_on_the_results": {"notes": ["Relaxed MgH₂: space group P4_2/mnm, 6 atoms in the primitive cell, 9.99 Å³ per atom, 1.46 g/cm³", "Neighbours: Mg has 6 H (2 at 1.93 and 4 at 1.94 Å) [MgH₆ octahedron, angles 79 to 101°]. H has 3 Mg (1 at 1.93 and 2 at 1.94 Å). The shortest Mg–Mg distance is 3.00 Å.", "Formation energy: −0.277 eV per atom, from hcp Mg (space group P6_3/mmc) and H₂ molecules.", "Cohesive energy: 2.44 eV per atom, from free atoms. The elements' own are Mg 1.82, H 2.34.", "Magnetism: no moments survive from a start with parallel spins.", "Band gap (r²SCAN+rVV10): 4.34 eV, indirect, from a point near k = (0.14, 0.14, 0) to a point near k = (0.4, 0.4, 0.5). The least direct gap is 5.24 eV, at a point near k = (0.36, 0.36, 0.5). Here k is in the reciprocal axes of the conventional cell."]}, "run_times": {"this_calculation": ["r²SCAN+rVV10 single point, 2 runs (6 atoms): 2 s (648 k-points) and 14 s (144 k-points, spin-polarised) on 4 vCPUs.", "r²SCAN+rVV10 relaxation (6 atoms, 144 k-points, 5 steps): 15 s on 4 vCPUs (Intel Xeon).", "r²SCAN+rVV10 single point with band energies, 3 runs (6 atoms, 144 k-points): from 2 s (bands at 21 k-points) to 5 s (bands at 7 k-points) on 4 vCPUs, summing to 10 s.", "Together these used 2.7 vCPU-minutes."]}}